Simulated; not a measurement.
{"formula": "Mn4GaSe8", "space_group": "F-43m", "property": "relaxed structure and formation energy", "method": {"name": "r²SCAN", "program": "dft", "known_error": "On magnetic metals in our tests, it missed measured formation enthalpies by 0.08 eV per atom and volumes by 2% on average. Its competing phases and elements may have used any of our builds. Put on one zero, their energies agreed within 0.13 meV per atom in nine of ten, but about one magnetic run in fifty ended in another state."}, "notes": ["A learned potential took the relaxation's first steps, and DFT finished it. No distortion of lower symmetry was looked for, except any that an order of spins or orbitals brings, so the crystal may be unstable against one.", "The hull is built from a list of measured and predicted phases of these elements, in the same method. Most of those were relaxed by a learned potential and then loosely by DFT, which in a few left the potential's cell as it was.", "In our tests the cohesive energies of 22 transition metals missed by 0.4 eV per atom on average, and a compound carries its elements' errors in proportion.", "The states at the Fermi level are averaged over about 0.1 eV.", "A label such as Se1 counts that element's sites, in the structure's order.", "Our list of phases has no other structure of this formula, so none was compared.", "Without a U, r²SCAN can turn an insulating sulfide or selenide with moments into a metal, as r²SCAN did GaV₄S₈ in our tests, though most such metals had no gap in HSE06 either.", "r²SCAN can give a metal moments that are too large, or that the real one lacks, and can choose the wrong order."], "caution": "Some of these results are doubtful; see the notes after them.", "values": {"formation_energy_eV_per_atom": -0.721, "energy_above_hull_meV_per_atom": 24, "cohesive_energy_eV_per_atom": 3.49, "band_gap_eV": 0.0, "states_at_fermi_level_per_eV_per_atom": 0.24, "unenhanced_sommerfeld_coefficient_mJ_per_K2_per_mol_of_atoms": 0.56, "density_g_per_cm3": 5.32, "volume_Å3_per_atom": 22.13, "magnetic_order": "ferromagnetic", "kind_of_order_is_decided_in_this_method": true, "net_moment_μB_per_formula_unit": 14.99, "dimensions_of_bonding": 3, "is_polar": false, "nearest_neighbours_Å": {"Ga–Se": 2.43, "Mn–Se": 2.5}, "neighbours": {"Mn": "6 Se (3 at 2.50 and 3 at 2.63 Å) [MnSe₆ octahedron, angles 82 to 93°]", "Ga": "4 Se at 2.43 Å [GaSe₄ tetrahedron]", "Se1": "1 Ga at 2.43 Å and 3 Mn at 2.63 Å", "Se2": "3 Mn at 2.50 Å"}, "shortest_distances_of_other_pairs_Å": {"Mn–Mn": 3.45}, "lowest_mixture_of_other_formulas": [{"formula": "MnSe2", "space_group": "P-3m1", "share_of_atoms": 0.577, "formation_energy_eV_per_atom": -0.675, "structure_is_by_analogy": true}, {"formula": "MnGa2Se4", "space_group": "I-4", "share_of_atoms": 0.269, "formation_energy_eV_per_atom": -0.787, "structure_is_from": "the Materials Project"}, {"formula": "MnSe", "space_group": "F-43m", "share_of_atoms": 0.154, "formation_energy_eV_per_atom": -0.94, "structure_is_from": "the Materials Project"}], "energy_above_that_mixture_meV_per_atom": 24}, "structure": {"cell": {"a": 10.479}, "sites": [["Mn", "16e", 0.3834, 0.3834, 0.3834], ["Ga", "4a", 0, 0, 0], ["Se", "16e", 0.134, 0.134, 0.134], ["Se", "16e", 0.622, 0.622, 0.622]], "relaxed_in": "r²SCAN", "before_relaxation": {"source": "a guess, made by putting other elements into another crystal's structure, and relaxing or resizing it with learned potentials", "space_group": "F-43m", "cell": {"a": 10.486}, "sites": [["Mn", "16e", 0.3845, 0.3845, 0.3845], ["Ga", "4a", 0, 0, 0], ["Se", "16e", 0.1342, 0.1342, 0.1342], ["Se", "16e", 0.6223, 0.6223, 0.6223]]}}, "notes_on_the_results": {"notes": ["Through its 6 Se, Mn shares edges with 6 Mn, and corners with 3 Ga. Through its 4 Se, Ga shares corners with 12 Mn.", "The formation energy is relative to antiferromagnetic δ-Mn (lower in r²SCAN than its usual form), α-Ga and trigonal Se.", "The MnSe₂ in the mixture lies 46 meV per atom below a measured form, which is in space group Pa-3 (COD 1010097).", "The MnSe in the mixture lies 40 meV per atom below its usual form, which is in space group Fm-3m (COD 1541251).", "The relaxed crystal is itself among the listed phases, one built by analogy with a form of GaV₄Se₈.", "The Mn ions lie on a symmetry axis and, by a rough count from the net moment, may have their d level partly filled, and no run started from a Jahn–Teller distortion that alternates from ion to ion. So r²SCAN could have missed a gap that needs such a distortion, or an order of the orbitals or charges."]}, "run_times": {"relaxation_and_ground_state": ["The learned potential PET-OMat, first guess at the structure, which DFT may not use (13 atoms): 15 s on 4 vCPUs (AMD EPYC).", "r²SCAN single point, 6 runs (spin-polarised): from 9 s (13 atoms, 3×3×3 k-mesh) to 40 s (13 atoms, 7×7×7 k-mesh) on 4 vCPUs (AMD EPYC), summing to 2.7 min.", "r²SCAN single point, 5 runs (26 atoms, spin-polarised): from 13 s (64 k-points, light settings) to 40 s (196 k-points) on 16 vCPUs (AMD EPYC), summing to 1.7 min.", "r²SCAN relaxation, 3 runs (spin-polarised): from 18 s (13 atoms, 5×5×5 k-mesh, 7 steps) to 91 s (26 atoms, 108 k-points, 6 steps) on 16 vCPUs (AMD EPYC), summing to 2.4 min.", "r²SCAN single point with band energies (13 atoms, 7×7×7 k-mesh, bands at 47 k-points, spin-polarised): 33 s on 16 vCPUs (AMD EPYC).", "r²SCAN single point with band energies (13 atoms, 7×7×7 k-mesh, bands at 2 k-points, spin-polarised): 43 s on 4 vCPUs (AMD EPYC).", "Together these used 89 vCPU-minutes."]}}